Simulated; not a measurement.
{"formula": "TaSiAs", "space_group": "P4/nmm", "property": "optical response and colour of a metal", "method": {"name": "r²SCAN", "program": "dft", "known_error": "In our tests on 21 metals, its reflectance near 633 nm missed the measured one by 4 percentage points in the median, but by 19 to 28 in copper, TiN and AuAl₂, and in an earlier test by 38 in VN."}, "notes": ["The spectrum is that of independent particles, without local fields or spin–orbit coupling. The free electrons' damping isn't calculated, but taken as 0.1 eV. The transitions between bands are smeared by 0.1 eV, and their lifetimes, which would smooth peaks and dips, are left out.", "A reflectance is a flat surface's at normal incidence, and the colour is that of its mirror reflection in daylight. They and ε are means over polarisations. The film is free-standing and has that mean ε, and the sunlight is AM1.5G. The sphere is far smaller than the wavelength, and a value for a range is a mean over photon energy.", "The lowest plasmon is taken as the first energy at which ε₁ rises through zero with an ε₂ under 2, or under 5 if that zero is sharp. The strongest peak of energy loss can lie far higher. Over 8 eV ε₁ often grazes zero, so the plasmon can be many eV wide, and another zero could have counted. Its energy hasn't been tested against measurement."], "values": {"unscreened_plasma_energy_of_free_electrons_eV": 2.84, "least_unscreened_plasma_energy_over_polarisations_eV": 2.7, "polarisation_of_plasmon_and_onset": "along c", "lowest_plasmon_eV": 21.5, "interband_onset_eV": null, "reflectance_percent": {"450 nm": 51, "550 nm": 48, "633 nm": 47, "650 nm": 47}, "permittivity_at_633_nm": {"ε1": 17, "ε2": 17}, "interband_ε2": {"0.5 eV": 22, "0.75 eV": 20, "1 eV": 16, "1.25 eV": 16, "1.5 eV": 14, "2 eV": 17, "3 eV": 26, "5 eV": 15}, "colour_CIELAB": {"L*": 75, "a*": 2, "b*": -3, "C*": 4}, "sunlight_absorbed_by_an_opaque_piece_percent": 52, "daylight_through_a_10_nm_film_percent": 22, "width_of_hyperbolic_range_eV": 0.0, "absorption_of_a_small_sphere_in_water_um2_per_um3": {"400 to 700 nm": 6.7, "700 to 1350 nm": 3.8}, "mean_interband_ε2_from_800_to_2500_nm": 17}, "structure": {"origin_choice": 2, "cell": {"a": 3.502, "c": 7.869}, "sites": [["Ta", "2c", 0.25, 0.25, 0.2545], ["Si", "2a", 0.75, 0.25, 0], ["As", "2c", 0.25, 0.25, 0.6127]], "relaxed_in": "r²SCAN", "starting_structure": "a measured one from the Crystallography Open Database"}, "ground_state": {"method": "r²SCAN", "program": "dft", "energy_above_hull_meV_per_atom": 0, "magnetic_order": "none"}, "notes_on_the_results": {"notes": ["The free electrons' plasma energy is 2.84 eV (2.7 across c and 3.1 along c). The plasmon is given for light polarised along c, where the crystal conducts best. That polarisation's ε₁ first rises through zero at 0.66 eV, but with an ε₂ of 19 that is too damped to count as a plasmon. The lowest zero that is sharp, or has little loss, is the plasmon at 21.50 eV.", "Up to 8 eV, the mean ε₂ of the transitions between bands has local peaks of 26 at 3.0 eV and 19 at 5.9 eV. For light polarised along c, the ε₂ of the transitions between bands is already over 1 at 0.3 eV, the lowest energy that is looked at, so no onset is given. A clear window, in which it stays under 1 just above the plasmon, is looked for only where the plasmon lies under 5 eV.", "The absorption of a small sphere of it in water has no strong, clear peak between 0.5 and 5 eV, but rises to 30 μm² per μm³ by 5 eV. The sphere's plasmon needs ε₁ near −3.5 and a small ε₂.", "From 3.90 eV to 4.46 eV, ε₁ is negative for one polarisation and positive for another, and that is the widest of several such stretches. But to count as hyperbolic it has to be larger in size than ε₂ in both, and no such range is 0.05 eV wide. Within that stretch it comes nearest at 4.16 eV, where ε is 3.0 + 16i across c and −1.4 + 18i along c."]}, "run_times": {"this_property": ["r²SCAN single point with independent-particle optics (6 atoms, 576 k-points, 40 empty bands): 4.3 min on 4 vCPUs (Intel Xeon)."]}}